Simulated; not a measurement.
{"formula": "Ca6SbAs3", "space_group": "Cmc2_1", "property": "phonon spectrum", "method": {"name": "harmonic phonons by finite displacements in r²SCAN+rVV10", "program": "Our DFT code for the forces and phonopy 4.13 for the interpolation, with our own scripts for the force constants and sums", "known_error": "In our tests of r²SCAN, 11 of 136 crystals with a measured structure had an imaginary mode, and in 7 crystals whose lowest mode was at 20i to 73i cm⁻¹, VASP's lay within 9 cm⁻¹ of it."}, "notes": ["The force constants are from frozen waves at 6 distinct wavevectors, on a superlattice that is at least 15 Å across.", "The LO–TO splitting is from Born charges and ε∞ found by perturbation theory in our DFT code with r²SCAN.", "The optical frequencies at Γ are without the shift of the longitudinal modes.", "The zone's boundary is listed only where a wave doubles the cell.", "The dispersion's lines are in the reciprocal axes of the conventional cell, and run from Γ up to the wave that doubles the primitive cell. A point with * is interpolated, which is least sure for the lowest branches, and can make a real mode imaginary. At ζ = 0 the longitudinal modes have their shift for that direction.", "A negative frequency is an imaginary one.", "Wavevectors q are in the reciprocal axes of the conventional cell. After ≡ comes the shortest equivalent one.", "The values leave out spin–orbit coupling.", "The remaining notes are on the crystal's structure and ground state.", "Without spin–orbit coupling, a narrow gap in r²SCAN+rVV10 of a compound of Sb, Te, Hg or Tl can be too wide as well as too narrow."], "caution": "Some of these results are doubtful; see the notes after them.", "values": {"has_imaginary_modes": true, "most_imaginary_frequency_cm-1": -58, "most_imaginary_at": "Γ", "highest_frequency_cm-1": 261, "optical_frequencies_at_gamma_cm-1": [-58, 37, 55, 59, 69, 77, 78, 83, 91, 94, 99, 100, 106, 108, 111, 114, 116, 124, 128, 128, 128, 129, 139, 143, 144, 146, 148, 149, 150, 150, 157, 160, 170, 170, 172, 174, 174, 177, 182, 188, 191, 192, 201, 201, 205, 207, 207, 208, 220, 222, 224, 225, 231, 241, 250, 253, 257], "highest_longitudinal_frequency_at_gamma_cm-1": 260, "frequencies_at_zone_boundary_cm-1": {"q = (1, 0, 0) ≡ (0, 1, 0)": [-51, 32, 46, 49, 52, 57, 58, 63, 69, 71, 78, 93, 94, 100, 106, 107, 116, 117, 120, 121, 127, 128, 134, 134, 136, 139, 139, 140, 144, 147, 150, 151, 153, 156, 162, 164, 168, 168, 171, 173, 176, 176, 179, 191, 196, 201, 202, 203, 204, 211, 217, 222, 225, 231, 235, 238, 242, 245, 253, 254], "q = (0, 0, 1/2)": [-44, -44, 39, 39, 51, 51, 67, 67, 73, 73, 76, 76, 98, 98, 106, 106, 110, 110, 119, 119, 120, 120, 133, 133, 137, 137, 147, 147, 149, 149, 154, 154, 154, 154, 162, 162, 167, 167, 178, 178, 183, 183, 191, 191, 198, 198, 204, 204, 210, 210, 213, 213, 222, 222, 234, 234, 241, 241, 261, 261], "q = (1/2, 1/2, 1/2)": [-36, -36, 52, 52, 62, 62, 70, 70, 78, 78, 83, 83, 92, 92, 103, 103, 107, 107, 118, 118, 126, 126, 131, 131, 136, 136, 144, 144, 147, 147, 153, 153, 156, 156, 167, 167, 170, 170, 176, 176, 182, 182, 184, 184, 197, 197, 201, 201, 209, 209, 218, 218, 223, 223, 228, 228, 243, 243, 256, 256], "q = (1, 0, 1/2)": [-36, -36, 61, 61, 65, 65, 75, 75, 79, 79, 85, 85, 89, 89, 98, 98, 109, 109, 111, 111, 123, 123, 132, 132, 132, 132, 146, 146, 151, 151, 156, 156, 158, 158, 169, 169, 170, 170, 174, 174, 179, 179, 188, 188, 197, 197, 198, 198, 211, 211, 215, 215, 219, 219, 233, 233, 239, 239, 253, 253], "q = (1/2, 1/2, 0)": [-32, -24, 37, 39, 50, 54, 61, 65, 76, 82, 88, 88, 93, 103, 103, 104, 108, 109, 116, 118, 122, 124, 129, 132, 133, 135, 141, 141, 145, 145, 152, 155, 158, 160, 162, 164, 166, 171, 172, 176, 179, 181, 188, 192, 192, 198, 200, 206, 206, 216, 218, 221, 224, 226, 230, 240, 242, 247, 251, 253]}, "dispersion_cm-1": {"(ζ, 0, 0)": {"ζ = 0": [-58, 0, 0, 0, 53, 55, 59, 69, 78, 78, 83, 91, 94, 100, 100, 106, 108, 111, 114, 116, 124, 128, 128, 129, 131, 139, 143, 144, 147, 148, 149, 150, 157, 160, 161, 170, 172, 173, 174, 175, 177, 182, 188, 191, 198, 201, 201, 207, 207, 208, 220, 221, 224, 225, 231, 236, 241, 250, 253, 258], "ζ = 1/2*": [-32, -24, 30, 32, 56, 56, 65, 71, 75, 75, 79, 94, 94, 97, 103, 106, 113, 114, 116, 118, 122, 124, 126, 126, 135, 135, 141, 142, 144, 147, 149, 157, 158, 160, 162, 165, 165, 172, 174, 174, 180, 181, 187, 191, 192, 197, 203, 204, 208, 215, 217, 221, 225, 228, 232, 238, 241, 246, 252, 253], "ζ = 1": [-51, 32, 46, 49, 52, 57, 58, 63, 69, 71, 78, 93, 94, 100, 106, 107, 116, 117, 120, 121, 127, 128, 134, 134, 136, 139, 139, 140, 144, 147, 150, 151, 153, 156, 162, 164, 168, 168, 171, 173, 176, 176, 179, 191, 196, 201, 202, 203, 204, 211, 217, 222, 225, 231, 235, 238, 242, 245, 253, 254]}, "(0, ζ, 0)": {"ζ = 0": [-58, 0, 0, 0, 37, 55, 65, 69, 77, 79, 83, 91, 94, 99, 100, 106, 108, 111, 114, 116, 124, 128, 128, 128, 129, 139, 144, 146, 148, 149, 149, 150, 151, 157, 160, 170, 170, 174, 174, 175, 178, 182, 191, 192, 199, 201, 201, 205, 207, 208, 220, 220, 221, 225, 227, 241, 248, 250, 253, 258], "ζ = 1/2*": [-55, 23, 27, 43, 43, 61, 63, 66, 72, 73, 82, 83, 92, 101, 103, 108, 110, 113, 119, 120, 121, 127, 131, 133, 135, 141, 141, 143, 146, 147, 150, 152, 152, 157, 158, 167, 170, 171, 172, 172, 177, 179, 187, 189, 197, 201, 202, 204, 209, 210, 214, 222, 226, 227, 231, 241, 247, 248, 251, 255], "ζ = 1": [-51, 32, 46, 49, 52, 57, 58, 63, 69, 71, 78, 93, 94, 100, 106, 107, 116, 117, 120, 121, 127, 128, 134, 134, 136, 139, 139, 140, 144, 147, 150, 151, 153, 156, 162, 164, 168, 168, 171, 173, 176, 176, 179, 191, 196, 201, 202, 203, 204, 211, 217, 222, 225, 231, 235, 238, 242, 245, 253, 254]}, "(0, 0, ζ)": {"ζ = 0": [-58, 0, 0, 0, 37, 55, 59, 69, 77, 78, 83, 91, 95, 99, 100, 106, 111, 111, 114, 116, 124, 128, 128, 129, 129, 139, 143, 144, 146, 148, 150, 150, 151, 157, 160, 170, 171, 172, 174, 176, 177, 182, 188, 192, 197, 201, 202, 205, 207, 207, 220, 220, 224, 225, 231, 241, 241, 253, 258, 260], "ζ = 1/4*": [-56, -12, 25, 33, 47, 59, 60, 65, 75, 75, 77, 83, 88, 97, 103, 104, 112, 112, 117, 120, 121, 130, 131, 131, 132, 140, 143, 145, 149, 149, 151, 151, 152, 159, 161, 167, 167, 174, 174, 175, 181, 182, 187, 193, 197, 198, 203, 205, 207, 208, 218, 219, 219, 228, 230, 238, 239, 249, 259, 260], "ζ = 1/2": [-44, -44, 39, 39, 51, 51, 67, 67, 73, 73, 76, 76, 98, 98, 106, 106, 110, 110, 119, 119, 120, 120, 133, 133, 137, 137, 147, 147, 149, 149, 154, 154, 154, 154, 162, 162, 167, 167, 178, 178, 183, 183, 191, 191, 198, 198, 204, 204, 210, 210, 213, 213, 222, 222, 234, 234, 241, 241, 261, 261]}}, "density_of_states": {"bin_width_cm-1": 20, "percent_of_modes": [0, 2, 4, 8, 7, 9, 10, 13, 11, 9, 9, 8, 6, 0], "percent_imaginary": 2.7}, "mean_frequency_cm-1": null, "zero_point_energy_meV_per_atom": null, "vibrational_entropy_J_per_K_mol_atoms": null, "isochoric_heat_capacity_J_per_K_mol_atoms": null}, "structure": {"cell": {"a": 11.137, "b": 14.524, "c": 7.53}, "sites": [["Ca", "4a", 0, 0.0139, 0], ["Ca", "4a", 0, 0.2181, 0.3364], ["Ca", "8b", 0.1659, 0.4769, 0.4245], ["Ca", "8b", 0.1786, 0.2726, 0.9651], ["Sb", "4a", 0, 0.1726, 0.7197], ["As", "4a", 0, 0.3989, 0.152], ["As", "8b", 0.1963, 0.1077, 0.2127]], "relaxed_in": "r²SCAN+rVV10", "starting_structure": "a calculated one from the Alexandria database"}, "ground_state": {"method": "r²SCAN+rVV10", "program": "our DFT code", "energy_above_hull_meV_per_atom": 86, "magnetic_order": "none"}, "notes_on_the_results": {"notes": ["There are imaginary modes at 6 of the 6 wavevectors that were calculated. The lowest calculated mode is 58i cm⁻¹ at Γ. It has 59% of its kinetic energy on Sb and 31% on Ca, and moves the atoms mostly along a. Sb moves furthest. So the crystal would distort at 0 K, unless zero-point motion prevents it. Heat can make such a structure stable, which harmonic phonons can't show.", "The sums over the modes don't count as values, since they need every mode to be real. With every imaginary mode, which is 2.7% of all, taken as a real one of the same size, the sums over the zone give a mean frequency of 148 cm⁻¹, a zero-point energy of 27.5 meV per atom, and at 298 K an entropy of 36.8 and a heat capacity of 23.8 J/(K·mol of atoms)."]}, "run_times": {"this_property": ["Our DFT code, r²SCAN+rVV10 single point, 146 runs: from 15 s (20 atoms, 4×4×4 k-mesh) to 2.8 min (40 atoms, 32 k-points) on 16 vCPUs, summing to 2.7 h.", "Our DFT code, r²SCAN DFPT permittivity and Born charges with their ground state (20 atoms, 36 k-points, further k-points of its own for the field's response): 4.6 min on 16 vCPUs (Intel Xeon).", "phonopy, phonon spectrum and thermal properties from given force constants (20 atoms): 8 s on 4 vCPUs (Intel Xeon).", "phonopy, phonon density of states from given force constants (20 atoms): 2 s on 4 vCPUs (AMD EPYC).", "phonopy, phonon dispersion from given force constants (20 atoms): 2 s on 4 vCPUs (AMD EPYC).", "Together these used 44 vCPU-hours."]}}